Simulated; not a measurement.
{"formula": "GdRh", "space_group": "Pm-3m", "property": "relaxed structure and ground state", "method": {"name": "optB86b-vdW", "program": "VASP 6.6.1", "in_general": "The crystal is relaxed with density functional theory in VASP, a plane-wave PAW code, using optB86b-vdW, a nonlocal van der Waals functional, with spin. DFT starts from a learned potential's guess (PET-MAD or PET-OMat) where that lies near the starting structure, and from the starting structure too where the guess goes far. A few collinear magnetic orders are tried wherever a moment survives, and the relaxation keeps the starting symmetry unless such an order lowers it. All this is at 0 K, for perfectly ordered crystals, without zero-point energy, spin–orbit coupling or a Hubbard U. VASP gives the energies, forces and stresses, and our own optimiser moves the atoms and the cell, with the stress corrected for the finite cutoff."}, "caution": "Some of these results are doubtful; see the notes after them.", "values": {"volume_Å3_per_atom": 20.18, "density_g_per_cm3": 10.7, "formation_energy_eV_per_atom": -0.787, "band_gap_eV": 0.0, "magnetic_order": "ferromagnetic", "net_spin_moment_μB_per_formula_unit": 7.01, "largest_atomic_spin_moment_μB": 6.95}, "structure": {"cell": {"a": 3.43}, "sites": [["Gd", "1a", 0, 0, 0], ["Rh", "1b", 0.5, 0.5, 0.5]], "relaxed_in": "optB86b-vdW", "starting_structure": "a measured one from the Crystallography Open Database", "before_relaxation": {"space_group": "Pm-3m", "cell": {"a": 3.435}, "sites": [["Gd", "1a", 0, 0, 0], ["Rh", "1b", 0.5, 0.5, 0.5]]}}, "measured": ["Measured at an unlisted temperature: a = 3.435 Å (Zeitschrift für Metallkunde 64, 197, 1973; COD 1523669). The relaxed volume is 0.4% smaller."], "notes_on_the_results": {"notes": ["Relaxed GdRh: space group Pm-3m, 2 atoms in the primitive cell, 20.18 Å³ per atom, 10.70 g/cm³", "Neighbours: Gd has 8 Rh at 2.97 Å and 6 Gd at 3.43 Å. Rh has 8 Gd at 2.97 Å and 6 Rh at 3.43 Å.", "Formation energy: −0.787 eV per atom, from hcp Gd (space group P6_3/mmc, antiferromagnetic in optB86b-vdW, unlike the real metal) and fcc Rh (space group Fm-3m).", "Magnetism: undecided, since the lowest states are too close to rank with confidence. One has opposed spins and no net moment, and the results here are for another, which is ferromagnetic, with a net moment of 7.01 μB per formula unit (μ₀M = 2.025 T). The moments within atomic spheres, whose radii are about 0.4 of each atom's shortest bond and so grow with it, are Gd 6.95, Rh −0.07 μB.", "No state is clearly lower than this one, of those found from four collinear starts. On the structure relaxed from parallel spins, rougher runs with fewer k-points give the states these energies in meV per Gd, by the share of Gd–Gd pairs that are opposed: 2/3 at 3.43 Å, −2.6; 1/3 at 3.43 Å, −1.0; parallel, 0; all at 3.43 Å, +3.6. With each relaxed and with the full k-points, the best other state lies 0.3 meV per Gd lower. That is within these runs' error, and here parallel spins are shown.", "Band gap (optB86b-vdW): none, so it is a metal. The density of states at the Fermi level, averaged over about 0.1 eV, is 0.56 per eV per atom. Its spin polarisation is 1%, in favour of the minority spin."]}, "run_times": {"this_calculation": ["VASP, optB86b-vdW single point, 6 runs (spin-polarised, light settings): from 24 s (2 atoms, 108 k-points) to 97 s (4 atoms, 512 k-points) on 16 vCPUs, summing to 5.3 min.", "The learned potential PET-OMat, finite-difference Hessian to precondition DFT's relaxation, 3 runs: from 9 s (2 atoms) to 11 s (4 atoms) on 4 vCPUs (AMD EPYC), summing to 30 s.", "VASP, optB86b-vdW relaxation, 3 runs (spin-polarised): from 94 s (2 atoms, 1,024 k-points, 3 steps) to 9.9 min (4 atoms, 1,458 k-points, 4 steps) on 16 vCPUs, summing to 13 min.", "VASP, optB86b-vdW single point with band energies (2 atoms, 2,916 k-points, bands at 118 k-points, spin-polarised): 63 s on 16 vCPUs (Intel Xeon).", "Together these used 5.3 vCPU-hours."]}}